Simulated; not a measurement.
{"formula": "K3LaAc2S6", "space_group": "C2/m", "property": "band gap", "method": {"name": "HSE06, without phonons or spin–orbit coupling, but for the values that name the coupling", "program": "dft", "known_error": "In our tests on 150 semiconductors to which it gave 1 to 4 eV, HSE06 missed the measured gap by 0.3 eV on average, and was up to about 1 eV too narrow in ionic ones."}, "notes": ["HSE06's band edges were sought on its k-mesh, at points where the ground state's bands lie at or near their edges, and where its own levels pointed to a narrower gap. So a place that symmetry doesn't fix is usually taken from those bands, and is only rough.", "The change that spin–orbit coupling makes to the gap is from HSE06 made self-consistent with it.", "In our tests on 16 gaps under 4 eV, HSE06 with the coupling was 0.2 eV narrower than measured on average, and it can be 1 eV narrower in an ionic crystal.", "Coordinates of k are in the reciprocal axes of the conventional cell."], "values": {"band_gap_eV": 3.66, "gap_type": "indirect", "valence_top_at": "Γ", "conduction_bottom_at": "zone-boundary point k = (0.5, 0.5, 0)", "least_direct_gap_eV": 3.77, "least_direct_gap_at": "near k = (0.81, 0, −0.03)", "band_gap_with_spin_orbit_eV": 3.59, "least_direct_gap_with_spin_orbit_eV": 3.72}, "structure": {"cell": {"a": 19.249, "b": 4.363, "c": 8.856, "beta": 104.42}, "sites": [["K", "2a", 0, 0, 0], ["K", "4i", 0.3336, 0, 0.6663], ["La", "2c", 0, 0, 0.5], ["Ac", "4i", 0.3344, 0, 0.1691], ["S", "4i", 0.1565, 0, 0.5964], ["S", "4i", 0.1733, 0, 0.0664], ["S", "4i", 0.4941, 0, 0.276]], "relaxed_in": "r²SCAN+rVV10", "starting_structure": "a calculated one from the Alexandria database"}, "ground_state": {"method": "r²SCAN+rVV10", "program": "dft", "energy_above_hull_meV_per_atom": 3, "band_gap_eV": 3.09, "band_gap_with_spin_orbit_eV": 3.03, "magnetic_order": "none"}, "run_times": {"this_property": ["HSE06 single point with band energies, 2 runs (12 atoms, 15 k-points): 9 s (bands at 2 k-points) and 13 s (bands at 7 k-points) on 16 vCPUs (AMD EPYC).", "HSE06+SOC single point with band energies (12 atoms, 15 k-points, bands at 2 k-points): 9.3 min on 32 vCPUs (Intel Xeon).", "Together these used 5.1 vCPU-hours."]}}